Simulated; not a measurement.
{"formula": "Fe6SiB2", "space_group": "Immm", "property": "electric field gradients and quadrupole couplings", "method": {"name": "r²SCAN", "program": "dft", "known_error": "In our tests on 74 crystals, none a known magnet or with a U, 83 quadrupole couplings lay typically 10% from the measured ones, but small ones can be far off, and in four salts with nearly degenerate d orbitals Fe's Mössbauer splittings were mostly 1.6 to 3 times too large."}, "notes": ["The gradients are for atoms at rest. Vzz is the tensor's principal value of largest size. A coupling is the size of eQVzz/h, for the isotope's tabulated quadrupole moment Q (Stone, IAEA, INDC(NDS)-0833, 2021). A site's number counts its element's sites in the structure's order.", "The gradients are those of the magnetic state, whose order, uneven filling of the orbitals or slight distortion can give a site a gradient or an asymmetry that the structure's symmetry forbids. Where it makes a site's atoms differ, the largest is given. An NQR line leaves out the hyperfine field of that order, which would split it.", "The remaining notes are on the crystal's structure and ground state.", "r²SCAN puts the magnetic metals Cr, Fe and Co too low in energy beside many of their compounds, so one that has been made can seem unstable, most of all where that element is among its competing phases.", "r²SCAN can give a metal moments that are too large, or that the real one lacks, and can choose the wrong order."], "values": {"sites": {"Fe1": {"Vzz_1e21_V_per_m2": 1.37, "asymmetry": 0.11}, "Fe2": {"Vzz_1e21_V_per_m2": 4.25, "asymmetry": 0.28}, "Fe3": {"Vzz_1e21_V_per_m2": 1.89, "asymmetry": 0.24}, "Si1": {"Vzz_1e21_V_per_m2": -2.88, "asymmetry": 0.35}, "Si2": {"Vzz_1e21_V_per_m2": 1.34, "asymmetry": 0.54}, "B1": {"Vzz_1e21_V_per_m2": 0.83, "asymmetry": 0.14, "Vzz_axis": "along b (towards a neighbouring B)", "isotope": "11B", "quadrupole_coupling_size_MHz": 0.814, "highest_NQR_line_MHz": 0.409}, "B2": {"Vzz_1e21_V_per_m2": -0.22, "asymmetry": 0.33, "Vzz_axis": "along c (towards a neighbouring B)", "isotope": "11B", "quadrupole_coupling_size_MHz": 0.216, "highest_NQR_line_MHz": 0.11}}}, "structure": {"cell": {"a": 6.641, "b": 6.911, "c": 7.832}, "sites": [["Fe", "8l", 0, 0.212, 0.2473], ["Fe", "8m", 0.3003, 0, 0.3233], ["Fe", "8n", 0.2893, 0.1949, 0], ["Si", "2a", 0, 0, 0], ["Si", "2c", 0.5, 0.5, 0], ["B", "4g", 0, 0.357, 0], ["B", "4j", 0.5, 0, 0.1146]], "relaxed_in": "r²SCAN", "starting_structure": "a calculated one from the Alexandria database"}, "ground_state": {"method": "r²SCAN", "program": "dft", "energy_above_hull_meV_per_atom": 73, "magnetic_order": "ferromagnetic"}, "notes_on_the_results": {"notes": ["By Löwdin's projections, B1's p orbital along the axis of Vzz holds 0.84 electrons, and the two across it 1.04 each on average; B2's p orbital along the axis of Vzz holds 0.95 electrons, and the two across it 0.99 each on average. These counts move charge from anions to cations, so they compare only between sites with like neighbours, and to about 0.03 electron. In our tests an imbalance of under 0.2 electron followed the gradient poorly.", "At Fe1, Fe2, Fe3, Si1 and Si2, a coarser mesh of k-points may change the gradient by up to a quarter, or by 0.04 × 10²¹ V/m² where it is small."]}, "run_times": {"this_property": ["r²SCAN single point with electric field gradients, 2 runs (18 atoms, spin-polarised): 49 s (8×8×8 k-mesh) and 54 s (1,008 k-points) on 16 vCPUs (AMD EPYC).", "r²SCAN single point (18 atoms, 8×8×8 k-mesh, spin-polarised): 62 s on 16 vCPUs (AMD EPYC).", "Together these used 44 vCPU-minutes."]}}